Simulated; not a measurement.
{"formula": "SrZnCr2O8", "space_group": "R-3", "property": "spin–orbit splittings at the band edges", "method": {"name": "r²SCAN with spin–orbit coupling", "program": "dft", "known_error": "In our tests on 11 semiconductors with no atom heavier than tellurium, r²SCAN's split-off energies were typically 5% under the measured ones (in Carrier and Wei, arXiv:cond-mat/0403409), while its gaps are usually too narrow, and its spin splittings have had only one test against measurement (Sakano et al., arXiv:1205.3005)."}, "notes": ["The bands, and so the gap, were made self-consistent with spin–orbit coupling, with no atom moved.", "The crystal has an inversion, which with time reversal keeps every level twofold, so no band's spins are split.", "Coordinates of k are in the reciprocal axes of the conventional cell.", "The remaining notes are on the crystal's structure and ground state.", "In a chromate or an alkali metal's vanadate, the gap in r²SCAN can be too wide, as four were by 15 to 23% in our tests."], "values": {"r²SCAN_gap_without_the_coupling_eV": 2.86, "r²SCAN_gap_with_the_coupling_eV": 2.86, "valence_top_at": "zone-boundary point k = (0, 0.5, 1)", "conduction_bottom_at": "near k = (0.64, −0.35, 0.8)", "valence_spin_splitting_meV": 0, "valence_spin_splitting_coefficient_α_eV_Å": 0, "conduction_spin_splitting_meV": 0, "conduction_spin_splitting_coefficient_α_eV_Å": 0}, "structure": {"cell": {"a": 4.942, "c": 21.177}, "sites": [["Sr", "3a", 0, 0, 0], ["Zn", "3b", 0, 0, 0.5], ["Cr", "6c", 0, 0, 0.2468], ["O", "6c", 0, 0, 0.3241], ["O", "18f", 0.0033, 0.3198, 0.2246]], "relaxed_in": "r²SCAN", "starting_structure": "a calculated one from the Alexandria database"}, "ground_state": {"method": "r²SCAN", "program": "dft", "energy_above_hull_meV_per_atom": 55, "magnetic_order": "none"}, "notes_on_the_results": {"notes": ["Without the coupling, neither edge is a threefold level that lies clear of the other bands, so no split-off energy is given."]}, "run_times": {"this_property": ["r²SCAN+SOC single point with band energies (12 atoms, 81 k-points, with a search for the band edges over many further k-points): 8 s on 16 vCPUs (AMD EPYC)."]}}